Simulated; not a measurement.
{"formula": "Cu2AuSn4", "space_group": "R-3m", "property": "Bader charges", "method": {"name": "r²SCAN, with Bader's analysis of the density", "program": "our DFT code", "known_error": "In our tests on over 100 crystals, our DFT code's and VASP's mean charges of an element differed by 0.01 e in the median, and by about 0.3 e at most, in perchlorates, where our DFT code's match a calculation with all the electrons."}, "notes": ["Sites are numbered by element in the order of the structure's list, and are given only where an element's atoms differ by 0.05 e or more.", "A Bader charge is not an oxidation state: in a salt it's usually smaller, and in an alloy it also counts how the atoms share the space.", "Our own script averages the atoms' charges, and gives any maximum of the density on a bond between two like atoms of a non-metal or metalloid to those atoms.", "Electrons between the atoms, as in an electride, count as an atom's unless the density has a maximum there.", "The values leave out spin–orbit coupling.", "The remaining notes are on the crystal's structure and ground state.", "r²SCAN puts grey tin, the reference for Sn, about 0.1 eV per atom too far below white tin, the metal (against the real difference in Mehl et al., arXiv:2010.07168). So a metal's formation energy can be about 0.1 eV too high for each Sn atom, as our fit to measured intermetallics also finds, with a wide scatter. That changes its energy above the hull only where elemental Sn is a competing phase."], "values": {"mean_charges_e": {"Cu": -0.21, "Au": -0.85, "Sn": 0.32}, "charges_of_unlike_sites_e": {"Sn1": 0.16, "Sn2": 0.48}, "mean_basin_volumes_Å3": {"Cu": 15.0, "Au": 24.2, "Sn": 23.6}}, "structure": {"cell": {"a": 4.37, "c": 26.925}, "sites": [["Cu", "6c", 0, 0, 0.0988], ["Au", "3a", 0, 0, 0], ["Sn", "6c", 0, 0, 0.2009], ["Sn", "6c", 0, 0, 0.3843]], "relaxed_in": "r²SCAN", "starting_structure": "a calculated one from the Alexandria database"}, "ground_state": {"method": "r²SCAN", "program": "our DFT code", "energy_above_hull_meV_per_atom": 35, "magnetic_order": "none"}, "run_times": {"this_property": ["Our DFT code, r²SCAN single point with Bader charges (7 atoms, 722 k-points): 24 s on 4 vCPUs (AMD EPYC)."]}}